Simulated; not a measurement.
{"series": "recombinative desorption, as the cover of the other sites changes (reaction: Cl* + H* → HCl(g); crystal: Ge; face: (001)-2×1; strain: strained by −1.5% in its plane; at the two atoms of one dimer (Ge–Cl and Ge–H))", "what_changes": "the cover of the other sites", "about": "These values are gathered from the members' own records, and the series may have further members that aren't given here. A pair of members is compared in the methods that have both. The methods disagree on it if two put it in opposite orders, each by more than any stated margin, and it's otherwise too close to tell if one is within that margin. Signs are counted likewise. A percentage is null where the mean size is within the margin. Agreement between methods doesn't show that they're right.", "quantities": [{"quantity": "the barrier from the lowest earlier minimum on the surface to the saddle, in eV", "methods_and_checks": [{"for": ["H"], "about": "Plane-wave PAW DFT on slabs in the DFT code, with no zero-point terms. A learned potential proposed the structures, r²SCAN+rVV10 converged them, and any other method is a single point on those. This sort of step missed our check against measurements. Against 6 measured barriers to the desorption of H₂ from Si, Ge and diamond, and of HCl and HBr from Ge, with zero-point terms added and the lowest of our mechanisms for each, r²SCAN+rVV10 was off by 0.33 eV on average (15% of their mean size), and too high in 4. On the same structures the error was 0.34 eV (15%) in HSE06-D3(BJ), 0.43 eV (19%) in rev-vdW-DF2, 0.49 eV (21%) in RPBE. Of 8 differences over 0.3 eV between those cases, r²SCAN+rVV10 had the right sign in 8, and was off by 0.63 eV (39%) on average. Most of the references rest on desorption peaks with an assumed prefactor, and are uncertain by about 15%. The largest misses, on diamond, are each for one mechanism. RPBE has no dispersion term, so can put a state that dispersion binds, as it does a large adsorbed molecule, far too high. The methods' agreement is therefore also counted without it. A value “on a cluster” is a hybrid's on the slab, corrected to the named method on a cluster that is cut from it, and so isn't independent of that hybrid's."}, {"for": ["none"], "about": "Plane-wave PAW DFT on slabs in the DFT code, with no zero-point terms. A learned potential proposed the structures, r²SCAN+rVV10 converged them, and any other method is a single point on those. This sort of step missed our check against measurements. Against 6 measured barriers to the desorption of H₂ from Si, Ge and diamond, and of HCl and HBr from Ge, with zero-point terms added and the lowest of our mechanisms for each, r²SCAN+rVV10 was off by 0.33 eV on average (15% of their mean size), and too high in 4. On the same structures the error was 0.34 eV (15%) in HSE06-D3(BJ), 0.43 eV (19%) in rev-vdW-DF2, 0.49 eV (21%) in RPBE. Of 8 differences over 0.3 eV between those cases, r²SCAN+rVV10 had the right sign in 8, and was off by 0.63 eV (39%) on average. Most of the references rest on desorption peaks with an assumed prefactor, and are uncertain by about 15%. The largest misses, on diamond, are each for one mechanism. RPBE has no dispersion term, so can put a state that dispersion binds, as it does a large adsorbed molecule, far too high. The methods' agreement is therefore also counted without it."}], "members": [{"member": "H", "r²SCAN+rVV10": 1.79, "HSE06-D3(BJ)": 1.77, "rev-vdW-DF2": 1.48, "RPBE": 1.5, "ωB97M-V on a cluster": 1.93}, {"member": "none", "r²SCAN+rVV10": 1.64, "HSE06-D3(BJ)": 1.64, "rev-vdW-DF2": 1.39, "RPBE": 1.42}], "agreement": {"margin": 0.03, "all methods but RPBE and ωB97M-V on a cluster": {"on_each_member's_sign": {"agree": 2, "disagree": 0}, "on_each_pair's_order": {"agree": 1, "disagree": 0}}, "all methods": {"on_each_member's_sign": {"agree": 2, "disagree": 0}, "on_each_pair's_order": {"agree": 1, "disagree": 0}}, "HSE06-D3(BJ) against r²SCAN+rVV10": {"on_each_member's_sign": {"agree": 2, "disagree": 0}, "on_each_pair's_order": {"agree": 1, "disagree": 0}, "mean_difference": -0.01, "mean_absolute_difference_as_percent_of_the_mean_size": 0.6, "mean_absolute_difference_in_changes_between_members_as_percent_of_their_mean_size": 13.3}, "rev-vdW-DF2 against r²SCAN+rVV10": {"on_each_member's_sign": {"agree": 2, "disagree": 0}, "on_each_pair's_order": {"agree": 1, "disagree": 0}, "mean_difference": -0.28, "mean_absolute_difference_as_percent_of_the_mean_size": 16.3, "mean_absolute_difference_in_changes_between_members_as_percent_of_their_mean_size": 40.0}, "RPBE against r²SCAN+rVV10": {"on_each_member's_sign": {"agree": 2, "disagree": 0}, "on_each_pair's_order": {"agree": 1, "disagree": 0}, "mean_difference": -0.255, "mean_absolute_difference_as_percent_of_the_mean_size": 14.9, "mean_absolute_difference_in_changes_between_members_as_percent_of_their_mean_size": 46.7}}}, {"quantity": "the largest rise on the whole way from the reactants to the products, any desorption included, in eV", "methods_and_checks": [{"for": ["H"], "about": "Plane-wave PAW DFT on slabs in the DFT code, with no zero-point terms. A learned potential proposed the structures, r²SCAN+rVV10 converged them, and any other method is a single point on those. This sort of step missed our check against measurements. Against 6 measured barriers to the desorption of H₂ from Si, Ge and diamond, and of HCl and HBr from Ge, with zero-point terms added and the lowest of our mechanisms for each, r²SCAN+rVV10 was off by 0.33 eV on average (15% of their mean size), and too high in 4. On the same structures the error was 0.34 eV (15%) in HSE06-D3(BJ), 0.43 eV (19%) in rev-vdW-DF2, 0.49 eV (21%) in RPBE. Of 8 differences over 0.3 eV between those cases, r²SCAN+rVV10 had the right sign in 8, and was off by 0.63 eV (39%) on average. Most of the references rest on desorption peaks with an assumed prefactor, and are uncertain by about 15%. The largest misses, on diamond, are each for one mechanism. RPBE has no dispersion term, so can put a state that dispersion binds, as it does a large adsorbed molecule, far too high. The methods' agreement is therefore also counted without it. A value “on a cluster” is a hybrid's on the slab, corrected to the named method on a cluster that is cut from it, and so isn't independent of that hybrid's."}, {"for": ["none"], "about": "Plane-wave PAW DFT on slabs in the DFT code, with no zero-point terms. A learned potential proposed the structures, r²SCAN+rVV10 converged them, and any other method is a single point on those. This sort of step missed our check against measurements. Against 6 measured barriers to the desorption of H₂ from Si, Ge and diamond, and of HCl and HBr from Ge, with zero-point terms added and the lowest of our mechanisms for each, r²SCAN+rVV10 was off by 0.33 eV on average (15% of their mean size), and too high in 4. On the same structures the error was 0.34 eV (15%) in HSE06-D3(BJ), 0.43 eV (19%) in rev-vdW-DF2, 0.49 eV (21%) in RPBE. Of 8 differences over 0.3 eV between those cases, r²SCAN+rVV10 had the right sign in 8, and was off by 0.63 eV (39%) on average. Most of the references rest on desorption peaks with an assumed prefactor, and are uncertain by about 15%. The largest misses, on diamond, are each for one mechanism. RPBE has no dispersion term, so can put a state that dispersion binds, as it does a large adsorbed molecule, far too high. The methods' agreement is therefore also counted without it."}], "members": [{"member": "H", "r²SCAN+rVV10": 2.11, "HSE06-D3(BJ)": 2.08, "rev-vdW-DF2": 1.7, "RPBE": 1.5, "ωB97M-V on a cluster": 2.15}, {"member": "none", "r²SCAN+rVV10": 1.93, "HSE06-D3(BJ)": 1.89, "rev-vdW-DF2": 1.56, "RPBE": 1.42}], "agreement": {"margin": 0.03, "all methods but RPBE and ωB97M-V on a cluster": {"on_each_member's_sign": {"agree": 2, "disagree": 0}, "on_each_pair's_order": {"agree": 1, "disagree": 0}}, "all methods": {"on_each_member's_sign": {"agree": 2, "disagree": 0}, "on_each_pair's_order": {"agree": 1, "disagree": 0}}, "HSE06-D3(BJ) against r²SCAN+rVV10": {"on_each_member's_sign": {"agree": 2, "disagree": 0}, "on_each_pair's_order": {"agree": 1, "disagree": 0}, "mean_difference": -0.035, "mean_absolute_difference_as_percent_of_the_mean_size": 1.7, "mean_absolute_difference_in_changes_between_members_as_percent_of_their_mean_size": 5.6}, "rev-vdW-DF2 against r²SCAN+rVV10": {"on_each_member's_sign": {"agree": 2, "disagree": 0}, "on_each_pair's_order": {"agree": 1, "disagree": 0}, "mean_difference": -0.39, "mean_absolute_difference_as_percent_of_the_mean_size": 19.3, "mean_absolute_difference_in_changes_between_members_as_percent_of_their_mean_size": 22.2}, "RPBE against r²SCAN+rVV10": {"on_each_member's_sign": {"agree": 2, "disagree": 0}, "on_each_pair's_order": {"agree": 1, "disagree": 0}, "mean_difference": -0.56, "mean_absolute_difference_as_percent_of_the_mean_size": 27.7, "mean_absolute_difference_in_changes_between_members_as_percent_of_their_mean_size": 55.6}}}, {"quantity": "the reaction energy, in eV", "methods_and_checks": [{"for": ["H"], "about": "Plane-wave PAW DFT on slabs in the DFT code, with no zero-point terms. A learned potential proposed the structures, r²SCAN+rVV10 converged them, and any other method is a single point on those. This sort of step missed our check against measurements. Against 6 measured barriers to the desorption of H₂ from Si, Ge and diamond, and of HCl and HBr from Ge, with zero-point terms added and the lowest of our mechanisms for each, r²SCAN+rVV10 was off by 0.33 eV on average (15% of their mean size), and too high in 4. On the same structures the error was 0.34 eV (15%) in HSE06-D3(BJ), 0.43 eV (19%) in rev-vdW-DF2, 0.49 eV (21%) in RPBE. Of 8 differences over 0.3 eV between those cases, r²SCAN+rVV10 had the right sign in 8, and was off by 0.63 eV (39%) on average. Most of the references rest on desorption peaks with an assumed prefactor, and are uncertain by about 15%. The largest misses, on diamond, are each for one mechanism. RPBE has no dispersion term, so can put a state that dispersion binds, as it does a large adsorbed molecule, far too high. The methods' agreement is therefore also counted without it. A value “on a cluster” is a hybrid's on the slab, corrected to the named method on a cluster that is cut from it, and so isn't independent of that hybrid's."}, {"for": ["none"], "about": "Plane-wave PAW DFT on slabs in the DFT code, with no zero-point terms. A learned potential proposed the structures, r²SCAN+rVV10 converged them, and any other method is a single point on those. This sort of step missed our check against measurements. Against 6 measured barriers to the desorption of H₂ from Si, Ge and diamond, and of HCl and HBr from Ge, with zero-point terms added and the lowest of our mechanisms for each, r²SCAN+rVV10 was off by 0.33 eV on average (15% of their mean size), and too high in 4. On the same structures the error was 0.34 eV (15%) in HSE06-D3(BJ), 0.43 eV (19%) in rev-vdW-DF2, 0.49 eV (21%) in RPBE. Of 8 differences over 0.3 eV between those cases, r²SCAN+rVV10 had the right sign in 8, and was off by 0.63 eV (39%) on average. Most of the references rest on desorption peaks with an assumed prefactor, and are uncertain by about 15%. The largest misses, on diamond, are each for one mechanism. RPBE has no dispersion term, so can put a state that dispersion binds, as it does a large adsorbed molecule, far too high. The methods' agreement is therefore also counted without it."}], "members": [{"member": "H", "r²SCAN+rVV10": 2.11, "HSE06-D3(BJ)": 2.08, "rev-vdW-DF2": 1.7, "RPBE": 1.41, "ωB97M-V on a cluster": 2.15}, {"member": "none", "r²SCAN+rVV10": 1.93, "HSE06-D3(BJ)": 1.89, "rev-vdW-DF2": 1.56, "RPBE": 1.25}], "agreement": {"margin": 0.03, "all methods but RPBE and ωB97M-V on a cluster": {"on_each_member's_sign": {"agree": 2, "disagree": 0}, "on_each_pair's_order": {"agree": 1, "disagree": 0}}, "all methods": {"on_each_member's_sign": {"agree": 2, "disagree": 0}, "on_each_pair's_order": {"agree": 1, "disagree": 0}}, "HSE06-D3(BJ) against r²SCAN+rVV10": {"on_each_member's_sign": {"agree": 2, "disagree": 0}, "on_each_pair's_order": {"agree": 1, "disagree": 0}, "mean_difference": -0.035, "mean_absolute_difference_as_percent_of_the_mean_size": 1.7, "mean_absolute_difference_in_changes_between_members_as_percent_of_their_mean_size": 5.6}, "rev-vdW-DF2 against r²SCAN+rVV10": {"on_each_member's_sign": {"agree": 2, "disagree": 0}, "on_each_pair's_order": {"agree": 1, "disagree": 0}, "mean_difference": -0.39, "mean_absolute_difference_as_percent_of_the_mean_size": 19.3, "mean_absolute_difference_in_changes_between_members_as_percent_of_their_mean_size": 22.2}, "RPBE against r²SCAN+rVV10": {"on_each_member's_sign": {"agree": 2, "disagree": 0}, "on_each_pair's_order": {"agree": 1, "disagree": 0}, "mean_difference": -0.69, "mean_absolute_difference_as_percent_of_the_mean_size": 34.2, "mean_absolute_difference_in_changes_between_members_as_percent_of_their_mean_size": 11.1}}}]}